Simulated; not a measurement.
{"formula": "Sr3MgSb2O9", "space_group": "P-3m1", "property": "spin–orbit splittings at the band edges", "method": {"name": "r²SCAN with spin–orbit coupling", "program": "dft", "known_error": "In our tests on 11 semiconductors with no atom heavier than tellurium, r²SCAN's split-off energies were typically 5% under the measured ones (in Carrier and Wei, arXiv:cond-mat/0403409), while its gaps are usually too narrow, and its spin splittings have had only one test against measurement (Sakano et al., arXiv:1205.3005)."}, "notes": ["The bands, and so the gap, were made self-consistent with spin–orbit coupling, with no atom moved.", "The crystal has an inversion, which with time reversal keeps every level twofold, so no band's spins are split.", "The remaining notes are on the crystal's structure and ground state.", "The gap in r²SCAN is typically 20 to 30% too narrow, by our tests."], "structure": {"cell": {"a": 5.638, "c": 6.935}, "sites": [["Sr", "1a", 0, 0, 0], ["Sr", "2d", "1/3", "2/3", 0.3481], ["Mg", "1b", 0, 0, 0.5], ["Sb", "2d", "1/3", "2/3", 0.8264], ["O", "3e", 0.5, 0, 0], ["O", "6i", 0.1687, 0.8313, 0.674]], "relaxed_in": "r²SCAN", "starting_structure": "a calculated one from the Alexandria database"}, "values": {"r²SCAN_gap_without_the_coupling_eV": 2.04, "r²SCAN_gap_with_the_coupling_eV": 2.04, "valence_top_at": "A", "conduction_bottom_at": "Γ", "valence_spin_splitting_meV": 0, "valence_spin_splitting_coefficient_α_eV_Å": 0, "conduction_spin_splitting_meV": 0, "conduction_spin_splitting_coefficient_α_eV_Å": 0}, "ground_state": {"method": "r²SCAN", "program": "dft", "energy_above_hull_meV_per_atom": 0, "magnetic_order": "none"}, "notes_on_the_results": {"notes": ["Without the coupling, the valence edge at A has three levels within 44 meV. With it, the second pair of levels there lies 38 meV lower than the first, and the third 53 meV lower. The closest fit to one threefold level has a split-off energy of 20 meV. That doesn't count as a value, since unrelated levels can fit so small an energy by chance.", "Without the coupling, the conduction edge isn't a threefold level that lies clear of the other bands, so it gets no split-off energy."]}, "run_times": {"this_property": ["r²SCAN+SOC single point with band energies (15 atoms, 4×4×4 k-mesh, with a search for the band edges over many further k-points): 10 s on 16 vCPUs (AMD EPYC)."]}}